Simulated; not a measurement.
{"material": "amorphous Hf₇₂W₂₈ oxide", "family": "optical oxide films and glasses", "design": {"base": "Hf", "second": "W", "second_percent": 28, "third": null, "third_percent": 0, "fourth": null, "fourth_percent": 0}, "nominal_atomic_percent": {"Hf": 21.95, "O": 69.51, "W": 8.54}, "method": "One cell of this glass, which learned potentials quenched from the melt and DFT then relaxed. One cell's values scatter about the glass's. Springs kept the hot anions from pairing. So fast a quench leaves more disorder than a real glass has, and the composition may really crystallise or unmix. VASP then calculated the cells in r²SCAN+rVV10 at one k-point, without spin. A cell counts as relaxed if no force is over 0.15 eV/Å. A learned potential proposes how the ions follow a strain or a field, and directions in which it slides are pinned. That can leave one cell's modulus a fifth too high. The moduli are Voigt's averages, an upper bound. Neighbours are counted within 1.32 times the cation's usual distance to its three nearest anions, and their means are over the cations. The mean bond length averages each kind of bond's median. The formation energy is from the elements' crystals and molecules, whose runs had their own cutoff and k-meshes, with no correction. The electrons' responses are plain r²SCAN's. The spectrum is of independent electrons on a finer mesh, with the empty bands raised by HSE06's shift. Tauc's line is fitted where α is 30,000 to 200,000 per cm, and no gap is given where it ends well below the cells' lowest transitions. The index is at 633 nm, from ε∞ in a finite field, with that spectrum's dispersion.", "check_against_measurements": {"summary": "Against measurements on dense films and bulk glasses of oxides and oxynitrides, this method's mean error, and its root-mean-square error in a change, were: density 1% low and 5% (45 cases); Young's modulus 18% low and 21% (29 cases); index 1% high and 3% (34 cases); dielectric constant κ 3% low and 37% (76 cases); Tauc gap 13% low and 23% (31 cases, and 1 with no value). Over amorphous materials of all sorts, they were 1% high and 2% for 50 bond lengths, and 1% high and 13% for 53 coordination numbers. No formation energy or thermal conductivity was compared.", "properties": {"density": {"bar": "met", "least_change_taken_as_resolved": "12%"}, "Young's modulus": {"bar": "missed, with an error in a change of 21% (23% among films), against a bar of 11% and 64% for predicting no change", "least_change_taken_as_resolved": "26%"}, "refractive index": {"bar": "missed, with an error in a change of 4.1% among films, against a bar of 3.5% and 19% for predicting no change", "least_change_taken_as_resolved": "7%"}, "dielectric constant κ": {"bar": "missed, with an error in a change of 37% (45% among films), against a bar of 15% and 90% for predicting no change", "least_change_taken_as_resolved": "57%"}, "Tauc gap": {"bar": "missed, with an error in a change of 23%, against a bar of 9% and 39% for predicting no change", "least_change_taken_as_resolved": "26%"}, "mean bond length": {"bar": "missed, with an error in a change of 2.7% among films, against a bar of 2% and 22% for predicting no change", "least_change_taken_as_resolved": "4%"}, "mean coordination number": {"bar": "missed, with an error in a change of 13% (15% among films), against a bar of 10% and 69% for predicting no change", "least_change_taken_as_resolved": "17%"}}}, "atoms_in_the_cell": {"Hf": 22, "O": 71, "W": 9}, "density_g_per_cm3": 7.745, "youngs_modulus_gpa": 96.642, "mean_coordination": 5.839, "mean_bond_length_angstrom": 2.03, "formation_energy_ev_per_atom": -3.175, "static_dielectric_constant": 12.641, "refractive_index": 1.992, "tauc_gap_ev": 4.217, "bulk_modulus_gpa": 79.488, "shear_modulus_gpa": 37.246, "electronic_dielectric_constant": 3.817, "hse06_gap_between_levels_at_gamma_ev": 4.084, "failures": [], "structure_from_the_learned_potential": {"cubic_cell_side_angstrom": 11.344, "positions_angstrom": {"Hf": [[3.218, 6.583, 3.923], [7.418, 8.932, 2.982], [6.342, 2.959, 6.66], [11.313, 5.611, 6.09], [8.797, 9.153, 5.867], [5.066, 7.049, 0.775], [9.028, 6.379, 4.248], [5.675, 0.689, 9.89], [9.024, 2.581, 9.731], [8.354, 6.881, 0.529], [5.929, 3.759, 11.241], [6.707, 8.819, 8.879], [3.522, 9.34, 10.709], [1.994, 7.462, 8.148], [8.503, 5.188, 7.756], [5.47, 6.073, 8.312], [0.378, 2.459, 4.419], [3.859, 2.705, 8.769], [10.805, 5.145, 10.182], [0.193, 5.201, 2.176], [2.492, 11.128, 7.661], [10.151, 11.078, 2.719]], "O": [[2.672, 1.942, 7.094], [3.444, 6.184, 8.739], [8.78, 4.67, 9.753], [10.056, 5.603, 0.774], [2.684, 11.179, 0.015], [3.423, 4.724, 4.816], [0.022, 9.533, 3.086], [4.307, 3.88, 7.151], [1.113, 6.322, 9.564], [6.846, 5.589, 0.5], [8.968, 1.6, 2.879], [1.208, 5.019, 0.272], [0.087, 0.509, 4.037], [4.61, 2.26, 10.736], [8.646, 10.097, 1.515], [5.481, 4.403, 9.411], [7.186, 3.078, 4.676], [5.206, 9.998, 9.746], [1.484, 10.531, 5.97], [4.859, 2.294, 5.26], [7.484, 6.835, 8.35], [1.224, 9.174, 10.915], [7.15, 2.4, 10.463], [2.745, 9.285, 8.558], [6.567, 0.012, 0.406], [0.951, 3.918, 5.77], [8.293, 3.076, 7.713], [4.13, 10.39, 6.389], [9.777, 10.912, 6.326], [1.05, 0.141, 9.198], [9.888, 7.159, 10.26], [4.418, 7.658, 5.293], [8.864, 8.994, 8.048], [9.091, 0.962, 11.198], [11.343, 0.17, 1.026], [7.605, 7.792, 4.69], [10.573, 5.452, 8.0], [10.048, 2.278, 5.638], [6.927, 9.562, 6.719], [9.772, 1.162, 8.468], [10.251, 10.22, 10.339], [6.603, 4.95, 6.905], [6.79, 8.036, 1.317], [7.489, 10.941, 9.383], [5.253, 8.055, 7.545], [2.606, 10.915, 3.267], [2.532, 3.919, 9.638], [8.698, 4.62, 3.012], [5.881, 9.647, 4.194], [6.59, 3.043, 1.863], [4.136, 5.053, 0.26], [0.121, 3.348, 2.735], [5.744, 1.872, 8.216], [8.806, 10.077, 4.022], [3.132, 7.279, 11.017], [0.13, 8.514, 8.373], [4.423, 8.956, 0.975], [2.35, 2.138, 4.394], [10.973, 5.902, 3.999], [1.568, 6.758, 6.393], [8.124, 8.801, 10.571], [4.666, 6.608, 2.665], [8.881, 7.391, 2.438], [5.659, 7.359, 10.01], [10.814, 3.199, 10.281], [10.009, 7.617, 5.683], [7.463, 1.086, 6.328], [1.901, 5.996, 2.613], [3.75, 0.628, 8.989], [2.204, 8.401, 4.174], [9.201, 5.126, 5.823]], "W": [[9.178, 1.198, 6.763], [8.155, 10.808, 11.175], [1.467, 10.032, 4.16], [7.885, 3.031, 3.074], [5.257, 9.132, 5.855], [3.316, 3.088, 5.601], [2.639, 5.486, 10.572], [10.039, 8.723, 9.363], [0.963, 10.922, 10.943]]}}, "structure_relaxed_by_dft": {"cubic_cell_side_angstrom": 11.293, "positions_angstrom": {"Hf": [[3.239, 6.544, 3.887], [7.366, 8.879, 2.958], [6.29, 2.923, 6.62], [11.291, 5.559, 6.042], [8.74, 9.095, 5.851], [5.048, 7.026, 0.769], [8.991, 6.349, 4.224], [5.637, 0.687, 9.865], [8.984, 2.56, 9.681], [8.31, 6.854, 0.491], [5.885, 3.738, 11.203], [6.687, 8.78, 8.848], [3.472, 9.353, 10.697], [2.015, 7.452, 8.098], [8.478, 5.159, 7.7], [5.455, 6.042, 8.266], [0.394, 2.433, 4.365], [3.82, 2.685, 8.737], [10.769, 5.122, 10.114], [0.213, 5.208, 2.145], [2.451, 11.093, 7.637], [10.087, 11.007, 2.739]], "O": [[2.641, 1.908, 7.075], [3.433, 6.145, 8.695], [8.735, 4.657, 9.706], [10.025, 5.615, 0.756], [2.657, 11.191, 0.057], [3.422, 4.673, 4.727], [11.291, 9.452, 3.069], [4.258, 3.86, 7.102], [1.109, 6.349, 9.529], [6.815, 5.547, 0.501], [8.942, 1.587, 2.909], [1.198, 4.989, 0.254], [0.097, 0.477, 4.04], [4.561, 2.249, 10.7], [8.613, 10.037, 1.513], [5.417, 4.366, 9.365], [7.155, 3.121, 4.671], [5.194, 9.926, 9.742], [1.448, 10.453, 5.971], [4.829, 2.244, 5.232], [7.473, 6.832, 8.249], [1.21, 9.161, 10.915], [7.096, 2.394, 10.393], [2.742, 9.261, 8.564], [6.539, 0.024, 0.422], [1.015, 3.873, 5.724], [8.263, 3.047, 7.661], [4.093, 10.358, 6.378], [9.725, 10.865, 6.267], [1.023, 0.169, 9.174], [9.84, 7.119, 10.156], [4.385, 7.591, 5.292], [8.841, 9.001, 8.015], [9.047, 1.003, 11.161], [11.269, 0.21, 1.072], [7.56, 7.744, 4.685], [10.55, 5.405, 7.951], [10.032, 2.294, 5.615], [6.876, 9.505, 6.714], [9.717, 1.126, 8.432], [10.198, 10.191, 10.34], [6.568, 4.911, 6.877], [6.763, 8.027, 1.258], [7.467, 10.903, 9.345], [5.181, 8.023, 7.539], [2.598, 10.84, 3.245], [2.477, 3.916, 9.563], [8.71, 4.592, 2.97], [5.838, 9.599, 4.186], [6.559, 3.026, 1.857], [4.099, 5.029, 0.278], [0.156, 3.342, 2.691], [5.697, 1.855, 8.18], [8.728, 10.024, 4.012], [3.137, 7.266, 10.942], [0.163, 8.517, 8.31], [4.386, 8.921, 1.005], [2.351, 2.063, 4.357], [10.945, 5.885, 3.981], [1.58, 6.712, 6.358], [8.111, 8.767, 10.513], [4.733, 6.571, 2.677], [8.815, 7.355, 2.422], [5.704, 7.273, 9.971], [10.78, 3.173, 10.216], [9.969, 7.573, 5.669], [7.411, 1.076, 6.273], [1.919, 6.037, 2.544], [3.728, 0.6, 8.984], [2.184, 8.337, 4.169], [9.177, 5.075, 5.778]], "W": [[9.13, 1.202, 6.721], [8.133, 10.771, 11.13], [1.445, 9.969, 4.149], [7.857, 3.024, 3.071], [5.211, 9.086, 5.845], [3.279, 3.061, 5.561], [2.634, 5.474, 10.507], [10.026, 8.706, 9.316], [0.932, 10.922, 10.927]]}}, "run_times": ["melt and quench on the learned potential PET-MAD-S 1.6 (with VASP's single points, to correct its pressure), 6 runs (98 to 102 atoms): 6,976 to 23,292 s each on 4 vCPUs (AMD EPYC).", "r²SCAN+rVV10 relaxation in VASP, 6 runs (98 to 102 atoms): 517 to 1,484 s each on 16 vCPUs (AMD EPYC).", "r²SCAN response to a field in VASP, 4 runs (98 to 102 atoms): 2,393 to 4,867 s each on 16 vCPUs (AMD EPYC, Intel Xeon).", "r²SCAN response to a field in VASP (again, by damped steps, as the Born charges had missed their sum rule) (102 atoms): 4,271 s on 16 vCPUs (AMD EPYC).", "r²SCAN+rVV10 force constants in VASP, 4 runs (98 to 102 atoms): 659 to 1,352 s each on 16 vCPUs (AMD EPYC, Intel Xeon).", "r²SCAN+rVV10 elastic constants in VASP, 6 runs (98 to 102 atoms): 1,115 to 2,015 s each on 16 vCPUs (AMD EPYC, Intel Xeon).", "HSE06 levels in VASP, 4 runs (98 to 102 atoms): 232 to 283 s each on 16 vCPUs (AMD EPYC).", "r²SCAN optical spectrum in VASP, 4 runs (98 to 102 atoms): 657 to 1,189 s each on 16 vCPUs (AMD EPYC)."]}